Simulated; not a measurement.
{"formula": "Sc2FeSi2", "space_group": "C2/m", "property": "orbital make-up of the electronic states", "method": {"name": "r²SCAN, with Löwdin's projections of the states", "program": "our DFT code", "known_error": "In our tests on 61 crystals, our DFT code and VASP agreed within 0.05 eV on a centre and 1 point on a share nine times in ten, but another choice of orbitals often changes a share by 10 to 60% of itself, and typically moves a centre by 0.1 eV, or by 0.3 for an early metal's d and 0.7 for a metal's p."}, "notes": ["Our DFT code projects the states on free atoms' orbitals, made orthogonal by Löwdin's method, and our own script averages over energy, so counts and shares are approximate.", "A shell's centre is the mean energy of the middle 80% of its filled states, over all its element's atoms, and its marks are the means around their 10% and 90% points. Its count includes its share of the bonds, so a formally empty shell has one too.", "Energies are from the Fermi level, and states are counted down to −12 eV, or −17 for Sc 3d and Si 3p. A shell may have gaps between its marks, so its centre is a mean and needn't be a level. Weight in a distant band can pull a mark far out, and the centre too.", "Densities of states are of both spins, and are converged to about 5%, except beside narrow peaks and in dips. Those at the Fermi level are averaged over about 0.1 eV, so beside a steep edge they take in its tail.", "The rest of the states lies in shells that aren't named, such as most elements' outer s, or in no orbital, as between the atoms. Most metals' empty p shells aren't projected on, so their neighbours' counts and shares take in part of that weight.", "The d shell of Sc is wide enough to take in part of the neighbours' states, so its weight in the filled states and at the Fermi level can be too high.", "The remaining notes are on the crystal's structure and ground state.", "r²SCAN can give a metal moments that are too large, or that the real one lacks, and can choose the wrong order."], "caution": "The crystal's structure or ground state is in some doubt; see the notes after the results.", "values": {"filled_shells": {"Sc 3d": {"electrons_per_atom": 1.9, "centre_eV": -2.01, "lower_mark_eV": -6.0, "upper_mark_eV": -0.4}, "Fe 3d": {"electrons_per_atom": 6.9, "centre_eV": -2.22, "lower_mark_eV": -4.0, "upper_mark_eV": -0.6}, "Si 3p": {"electrons_per_atom": 3.2, "centre_eV": -3.19, "lower_mark_eV": -6.0, "upper_mark_eV": -1.3}}, "states_at_the_fermi_level_per_eV_per_atom": 0.39, "mean_states_per_eV_per_atom_in_ranges_from_the_fermi_level": {"−1.5 to 0 eV": 0.7, "−0.3 to 0 eV": 0.45, "0 to 0.3 eV": 0.66, "0 to 1.5 eV": 0.66}, "shares_at_the_fermi_level_percent": {"Sc 3d": 52, "Fe 3d": 28, "Si 3p": 11, "the rest": 9}, "states_at_the_fermi_level_per_eV_per_atom_of_its_element": {"Sc 3d": 0.51, "Fe 3d": 0.55, "Si 3p": 0.11}}, "structure": {"cell": {"a": 9.895, "b": 3.986, "c": 9.471, "beta": 118.22}, "sites": [["Sc", "4i", 0.0028, 0, 0.3282], ["Sc", "4i", 0.1859, 0, 0.1066], ["Fe", "4i", 0.274, 0, 0.633], ["Si", "4i", 0.3557, 0, 0.4348], ["Si", "4i", 0.4893, 0, 0.1219]], "relaxed_in": "r²SCAN", "starting_structure": "a calculated one from the Materials Project"}, "ground_state": {"method": "r²SCAN", "program": "our DFT code", "energy_above_hull_meV_per_atom": 0, "magnetic_order": "antiferromagnetic"}, "notes_on_the_results": {"notes": ["Within 1.5 eV of the Fermi level the density of states, per eV and atom and averaged over about 0.1 eV, is highest (0.98) at −1.45 eV. Within 1.5 eV of the Fermi level it is lowest (0.36) at −0.05 eV.", "The remaining notes are on the crystal's structure and ground state.", "In its magnetic order, a distortion shifts atoms by up to 0.03 Å, which is averaged out in the structure that is given."]}, "run_times": {"this_property": ["Our DFT code, r²SCAN single point with density of states (20 atoms, 175 k-points, 936-point k-mesh for the density of states, spin-polarised): 2.0 min on 16 vCPUs (AMD EPYC)."]}}